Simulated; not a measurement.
{"formula": "Rh3PtGa4", "space_group": "I4/mmm", "property": "optical response and colour of a metal", "method": {"name": "r²SCAN", "program": "dft", "known_error": "In our tests on 21 metals, its reflectance near 633 nm missed the measured one by 4 percentage points in the median, but by 19 to 28 in copper, TiN and AuAl₂, and in an earlier test by 38 in VN."}, "notes": ["The spectrum is that of independent particles, without local fields or spin–orbit coupling. The free electrons' damping isn't calculated, but taken as 0.1 eV. The transitions between bands are smeared by 0.1 eV, and their lifetimes, which would smooth peaks and dips, are left out.", "A reflectance is a flat surface's at normal incidence, and the colour is that of its mirror reflection in daylight. They and ε are means over polarisations. The film is free-standing and has that mean ε, and the sunlight is AM1.5G. The sphere is far smaller than the wavelength, and a value for a range is a mean over photon energy.", "The lowest plasmon is taken as the first energy at which ε₁ rises through zero with an ε₂ under 2, or under 5 if that zero is sharp. The strongest peak of energy loss can lie far higher. Over 8 eV ε₁ often grazes zero, so the plasmon can be many eV wide, and another zero could have counted. Its energy hasn't been tested against measurement."], "caution": "The crystal's structure or ground state is in some doubt; see the notes after the results.", "structure": {"cell": {"a": 4.345, "c": 11.758}, "sites": [["Rh", "2a", 0, 0, 0], ["Rh", "4e", 0, 0, 0.2489], ["Pt", "2b", 0, 0, 0.5], ["Ga", "8g", 0, 0.5, 0.1269]], "relaxed_in": "r²SCAN", "starting_structure": "a calculated one from the Alexandria database"}, "values": {"unscreened_plasma_energy_of_free_electrons_eV": 5.38, "least_unscreened_plasma_energy_over_polarisations_eV": 4.6, "polarisation_of_plasmon_and_onset": "across c", "lowest_plasmon_eV": 19.5, "interband_onset_eV": null, "reflectance_percent": {"450 nm": 46, "550 nm": 46, "633 nm": 44, "650 nm": 44}, "permittivity_at_633_nm": {"ε1": 2.2, "ε2": 13}, "interband_ε2": {"0.5 eV": 30, "0.75 eV": 20, "1 eV": 18, "1.25 eV": 18, "1.5 eV": 14, "2 eV": 13, "3 eV": 11, "5 eV": 6.0}, "colour_CIELAB": {"L*": 73, "a*": -2, "b*": 0, "C*": 2}, "sunlight_absorbed_by_an_opaque_piece_percent": 43, "daylight_through_a_10_nm_film_percent": 31, "width_of_hyperbolic_range_eV": 0.0, "absorption_of_a_small_sphere_in_water_um2_per_um3": {"400 to 700 nm": 18, "700 to 1350 nm": 7.8}, "mean_interband_ε2_from_800_to_2500_nm": 19}, "ground_state": {"method": "r²SCAN", "program": "dft", "energy_above_hull_meV_per_atom": 75, "magnetic_order": "none"}, "notes_on_the_results": {"notes": ["The free electrons' plasma energy is 5.38 eV (5.7 across c and 4.6 along c). The plasmon is given for light polarised across c, where the crystal conducts best. That polarisation's ε₁ first rises through zero at 1.91 eV, but with an ε₂ of 11 that is too damped to count as a plasmon. The lowest zero that is sharp, or has little loss, is the plasmon at 19.50 eV.", "Up to 8 eV, the mean ε₂ of the transitions between bands has local peaks of 14 at 2.4 eV and 12 at 6.2 eV. For light polarised across c, the ε₂ of the transitions between bands is already over 1 at 0.3 eV, the lowest energy that is looked at, so no onset is given. A clear window, in which it stays under 1 just above the plasmon, is looked for only where the plasmon lies under 5 eV.", "Between 0.5 and 5 eV, a small sphere of it in water absorbs with its most prominent peak at 4.62 eV, where its cross-section for each volume is 47 μm² per μm³ and ε is 1.5 + 6.8i for the polarisation that absorbs most. The sphere's plasmon needs ε₁ near −3.5 and a small ε₂.", "From 1.51 eV to 1.91 eV, ε₁ is negative for one polarisation and positive for another, and that is the widest of several such stretches. But to count as hyperbolic it has to be larger in size than ε₂ in both, and no such range is 0.05 eV wide. Within that stretch it comes nearest at 1.75 eV, where ε is −3.7 + 11i across c and 4.6 + 14i along c.", "The remaining notes are on the crystal's structure and ground state.", "Started from a learned potential's guess instead, DFT relaxes the crystal into another form, with space group I4/mmm and 13.90 Å³ per atom, which is 28 meV per atom lower, and which the energy above the hull doesn't count."]}, "run_times": {"this_property": ["r²SCAN single point with independent-particle optics (8 atoms, 576 k-points, 119 bands, k·p interpolation between the k-points): 84 s on 4 vCPUs (Intel Xeon)."]}}